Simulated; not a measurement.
{"formula": "Na2B8O13", "space_group": "P2_1/c", "property": "relaxed structure and ground state", "method": {"name": "PBE", "program": "dft", "in_general": "The crystal is relaxed with density functional theory in a plane-wave PAW code, using PBE, a GGA functional, with spin. DFT starts from a learned potential's guess (PET-MAD or PET-OMat) where that lies near the starting structure, and from the starting structure too where the guess goes far. A few collinear magnetic orders are tried wherever a moment survives, and the relaxation keeps the starting symmetry unless such an order lowers it. All this is at 0 K, for perfectly ordered crystals, without zero-point energy, spin–orbit coupling, a Hubbard U or long-range dispersion forces."}, "values": {"volume_Å3_per_atom": 11.26, "density_g_per_cm3": 2.18, "formation_energy_eV_per_atom": -2.402, "band_gap_eV": 5.42, "least_direct_gap_eV": 5.42, "magnetic_order": "none"}, "structure": {"cell": {"a": 8.649, "b": 18.09, "c": 6.639, "beta": 93.95}, "sites": [["Na", "4e", 0.0551, 0.1402, 0.4315], ["Na", "4e", 0.4071, 0.6011, 0.4601], ["B", "4e", 0.0049, 0.6742, 0.5075], ["B", "4e", 0.1962, 0.0808, 0.9519], ["B", "4e", 0.2032, 0.0112, 0.6057], ["B", "4e", 0.2517, 0.2134, 0.9301], ["B", "4e", 0.2548, 0.5074, 0.7528], ["B", "4e", 0.2463, 0.7448, 0.9809], ["B", "4e", 0.3083, 0.6095, 0.9992], ["B", "4e", 0.4904, 0.2056, 0.4502], ["O", "4e", 0.0503, 0.106, 0.0382], ["O", "4e", 0.091, 0.2282, 0.9161], ["O", "4e", 0.1595, 0.0635, 0.737], ["O", "4e", 0.1545, 0.6926, 0.4663], ["O", "4e", 0.1867, 0.0332, 0.4015], ["O", "4e", 0.1951, 0.6742, 0.9822], ["O", "4e", 0.2548, 0.5584, 0.1525], ["O", "4e", 0.2695, 0.0192, 0.0625], ["O", "4e", 0.3098, 0.1449, 0.9568], ["O", "4e", 0.3352, 0.2219, 0.4155], ["O", "4e", 0.3163, 0.5757, 0.7993], ["O", "4e", 0.4047, 0.7382, 0.4923], ["O", "4e", 0.4628, 0.6353, 0.0743]], "relaxed_in": "PBE", "starting_structure": "a measured one from the Crystallography Open Database", "before_relaxation": {"space_group": "P2_1/c", "cell": {"a": 8.429, "b": 17.796, "c": 6.542, "beta": 96.49}, "sites": [["Na", "4e", 0.0367, 0.1374, 0.4181], ["Na", "4e", 0.4234, 0.5994, 0.459], ["B", "4e", 0.0231, 0.6733, 0.5148], ["B", "4e", 0.1859, 0.0818, 0.9384], ["B", "4e", 0.199, 0.0115, 0.5938], ["B", "4e", 0.2327, 0.216, 0.9183], ["B", "4e", 0.2561, 0.5058, 0.7429], ["B", "4e", 0.2626, 0.7448, 0.9731], ["B", "4e", 0.3181, 0.6079, 0.9918], ["B", "4e", 0.4724, 0.2023, 0.4463], ["O", "4e", 0.0363, 0.1046, 0.0232], ["O", "4e", 0.0693, 0.2287, 0.9068], ["O", "4e", 0.1474, 0.0622, 0.7236], ["O", "4e", 0.171, 0.691, 0.4608], ["O", "4e", 0.1824, 0.0334, 0.3888], ["O", "4e", 0.2062, 0.6745, 0.969], ["O", "4e", 0.2563, 0.5578, 0.1435], ["O", "4e", 0.2702, 0.0218, 0.0526], ["O", "4e", 0.2964, 0.148, 0.9417], ["O", "4e", 0.3143, 0.2179, 0.403], ["O", "4e", 0.3257, 0.573, 0.7921], ["O", "4e", 0.4237, 0.7405, 0.4891], ["O", "4e", 0.4761, 0.6324, 0.0766]]}}, "measured": ["The calculation began from the structure of COD 8103738 (Zeitschrift fuer Kristallographie (149,1979-) 217 444 2002)."], "notes_on_the_results": {"notes": ["Relaxed Na₂B₈O₁₃: space group P2_1/c, 92 atoms in the primitive cell, 11.26 Å³ per atom, 2.18 g/cm³", "Neighbours: Na1 has 7 O at 2.26 to 3.08 Å [1 more O at 3.24 Å]. Na2 has 8 O (7 at 2.48 to 2.74 and 1 at 3.18 Å) [2 more O at 3.79 to 3.90 Å]. B1, B3, B4, B5, B6 and B8 have 3 O at 1.35 to 1.41 Å. B2 and B7 have 4 O at 1.46 to 1.53 Å. O1, O2, O3, O11 and O12 have 2 B at 1.35 to 1.49 Å (117 to 136° apart) and 1 Na at 2.41 to 2.68 Å. O4, O10 and O13 have 2 B at 1.35 to 1.47 Å (122 to 136° apart) and 1 Na at 2.71 to 2.85 Å. O5 has 2 B at 1.39 and 1.41 Å (121° apart) and 1 Na at 2.26 Å. O6 and O9 have 2 B (1 at 1.35 and 1 at 1.52 to 1.53 Å) (118 to 121° apart) and 1 Na at 2.36 to 2.60 Å. O7 and O8 have 2 B at 1.37 to 1.47 Å (122 to 132° apart) and 2 Na (1 at 2.48 to 2.59 and 1 at 3.08 to 3.18 Å). The shortest Na–B distance is 2.87 Å.", "Formation energy: −2.402 eV per atom, from bcc Na (space group Im-3m), α-rhombohedral B (space group R-3m) and O₂ molecules.", "Magnetism: no moments survive from a start with parallel spins.", "Band gap (PBE): 5.42 eV, direct, at Γ."]}, "run_times": {"this_calculation": ["The learned potential PET-MAD, first guess at the structure, which DFT may not use (92 atoms): 47 s on 4 vCPUs (AMD EPYC).", "PBE single point, 2 runs (92 atoms): 24 s (12 k-points, spin-polarised) and 64 s (36 k-points) on 16 vCPUs (Intel Xeon).", "PBE relaxation (92 atoms, 12 k-points, 9 steps): 49 s on 16 vCPUs (Intel Xeon).", "PBE single point with band energies, 2 runs (92 atoms, 12 k-points): 18 s (bands at 5 k-points) and 55 s (bands at 34 k-points) on 16 vCPUs (Intel Xeon).", "Together these used 59 vCPU-minutes."]}}